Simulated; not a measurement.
{"formula": "C4H14B5NO11", "space_group": "P-1", "property": "orbital make-up of the electronic states", "method": {"name": "r²SCAN+rVV10, with Löwdin's projections of the states", "program": "our DFT code", "known_error": "In our tests on 61 crystals, our DFT code and VASP agreed within 0.05 eV on a centre and 1 point on a share nine times in ten, but another choice of orbitals often changes a share by 10 to 60% of itself, and typically moves a centre by 0.1 eV, or by 0.3 for an early metal's d and 0.7 for a metal's p."}, "notes": ["Our DFT code projects the states on free atoms' orbitals, made orthogonal by Löwdin's method, and our own script averages over energy, so counts and shares are approximate.", "A shell's centre is the mean energy of the middle 80% of its filled states, over all its element's atoms, and its marks are the means around their 10% and 90% points. Its count includes its share of the bonds, so a formally empty shell has one too.", "Energies are from the valence-band top, and states are counted down to −12 eV. A shell may have gaps between its marks, so its centre is a mean and needn't be a level. Weight in a distant band can pull a mark far out, and the centre too.", "The shares of the highest filled and the lowest empty state are means over any states that are degenerate with them. Those within 0.3 eV can differ, since a flatter band nearby can outweigh that state.", "The remaining notes are on the crystal's structure and ground state.", "In a crystal of molecules, the gap in r²SCAN+rVV10 was typically 35 to 45% narrower than by G₀W₀ in our tests."], "caution": "Some of these results are doubtful; see the notes after them.", "values": {"filled_shells": {"C 2p": {"electrons_per_atom": 2.8, "centre_eV": -4.83, "lower_mark_eV": -8.2, "upper_mark_eV": -2.2}, "H 1s": {"electrons_per_atom": 0.6, "centre_eV": -5.47, "lower_mark_eV": -9.3, "upper_mark_eV": -2.3}, "B 2p": {"electrons_per_atom": 1.1, "centre_eV": -5.35, "lower_mark_eV": -8.0, "upper_mark_eV": -2.8}, "O 2p": {"electrons_per_atom": 4.9, "centre_eV": -3.62, "lower_mark_eV": -7.9, "upper_mark_eV": -1.2}, "N 2p": {"electrons_per_atom": 3.6, "centre_eV": -6.86, "lower_mark_eV": -10.0, "upper_mark_eV": -3.0}}, "shares_within_0.3_eV_of_the_valence_band_top_percent": {"O 2p": 70, "C 2p": 16, "H 1s": 11, "N 2p": 1, "the rest": 3}, "shares_within_0.3_eV_of_the_conduction_band_bottom_percent": {"H 1s": 35, "C 2p": 5, "B 2p": 3, "O 2p": 2, "the rest": 54}, "shares_of_the_highest_filled_state_percent": {"O 2p": 73, "C 2p": 14, "H 1s": 10, "N 2p": 1, "the rest": 2}, "shares_of_the_lowest_empty_state_percent": {"H 1s": 38, "C 2p": 5, "O 2p": 2, "B 2p": 2, "the rest": 54}}, "structure": {"cell": {"a": 8.666, "b": 8.909, "c": 9.193, "alpha": 73.85, "beta": 78.65, "gamma": 64.27}, "sites": [["C", "2i", 0.002, 0.132, 0.2853], ["C", "2i", 0.0684, 0.6812, 0.795], ["C", "2i", 0.1514, 0.27, 0.0075], ["C", "2i", 0.2294, 0.0804, 0.075], ["H", "2i", 0.0163, 0.6113, 0.7514], ["H", "2i", 0.0193, 0.8808, 0.5918], ["H", "2i", 0.0557, 0.9383, 0.7491], ["H", "2i", 0.1108, 0.3482, 0.5212], ["H", "2i", 0.1726, 0.2913, 0.8839], ["H", "2i", 0.2083, 0.6259, 0.7749], ["H", "2i", 0.1747, 0.0123, 0.034], ["H", "2i", 0.2102, 0.3373, 0.0464], ["H", "2i", 0.2387, 0.9249, 0.2951], ["H", "2i", 0.2533, 0.1088, 0.2835], ["H", "2i", 0.2877, 0.1389, 0.6776], ["H", "2i", 0.3685, 0.0258, 0.0506], ["H", "2i", 0.3671, 0.6047, 0.4279], ["H", "2i", 0.4421, 0.6605, 0.929], ["B", "2i", 0.0712, 0.6445, 0.313], ["B", "2i", 0.2779, 0.6494, 0.1006], ["B", "2i", 0.3388, 0.3888, 0.3038], ["B", "2i", 0.4118, 0.734, 0.5418], ["B", "2i", 0.4573, 0.9127, 0.6639], ["O", "2i", 0.0294, 0.6605, 0.9546], ["O", "2i", 0.0841, 0.2721, 0.6142], ["O", "2i", 0.1351, 0.7369, 0.1903], ["O", "2i", 0.1586, 0.4719, 0.3612], ["O", "2i", 0.3175, 0.7215, 0.4461], ["O", "2i", 0.332, 0.7379, 0.971], ["O", "2i", 0.3531, 0.8874, 0.5848], ["O", "2i", 0.3686, 0.4777, 0.1489], ["O", "2i", 0.3829, 0.2108, 0.3049], ["O", "2i", 0.4048, 0.0635, 0.7054], ["O", "2i", 0.4454, 0.4009, 0.4043], ["N", "2i", 0.191, 0.0532, 0.2437]], "relaxed_in": "r²SCAN+rVV10", "starting_structure": "a measured one from the Crystallography Open Database"}, "ground_state": {"method": "r²SCAN+rVV10", "program": "our DFT code", "energy_above_hull_meV_per_atom": 78, "magnetic_order": "none"}, "notes_on_the_results": {"notes": ["What a shell has below the lowest energy that is counted, as in the 2s bands of N, O and F, is left out, so its count can be short. That limit may run through a band here, so the marks and centres of N 2p may depend on it.", "The rest of the states lies in shells that aren't named, such as most elements' outer s, or in no orbital, as between the atoms. At the conduction-band bottom it is so large that the named shells are a poor description."]}, "run_times": {"this_property": ["Our DFT code, r²SCAN+rVV10 single point with density of states (70 atoms, 48 k-points, 7×7×7 k-mesh for the density of states): 3.0 min on 16 vCPUs (AMD EPYC)."]}}